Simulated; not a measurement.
{"formula": "Y4MgNi", "space_group": "C2/c", "property": "magnetic ground state among collinear orders", "method": {"name": "r²SCAN", "program": "dft", "known_error": "On metals of V to Ni other than oxides and halides in our tests, it told rightly whether a magnet has a net moment or is an antiferromagnet in 82 of 96, made strong magnets' net moments 14% too large on average, and gave moments to 13 of 22 that have no magnetic order. Its competing phases and elements may have used any of our builds. Put on one zero, their energies agreed within 0.13 meV per atom in nine of ten, but about one magnetic run in fifty ended in another state."}, "values": {"magnetic_order": "none", "kind_of_order_is_decided_in_this_method": true, "net_moment_μB_per_formula_unit": 0.0}, "structure": {"cell": {"a": 8.982, "b": 12.457, "c": 6.184, "beta": 106.15}, "sites": [["Y", "8f", 0.106, 0.1613, 0.0414], ["Y", "8f", 0.2162, 0.4073, 0.3943], ["Mg", "4e", 0, 0.6223, 0.25], ["Ni", "4e", 0, 0.0022, 0.25]], "relaxed_in": "r²SCAN", "starting_structure": "a calculated one from the Alexandria database"}, "ground_state": {"method": "r²SCAN", "program": "dft", "energy_above_hull_meV_per_atom": 86}, "notes_on_the_results": {"notes": ["The crystal lies 86 meV per atom above another structure of this formula, one from the Materials Project in space group F-43m.", "No lower state came from starting with parallel or opposed spins."]}}